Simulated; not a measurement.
{"formula": "Ta2WSe6", "space_group": "C2/m", "property": "relaxed structure and formation energy", "method": {"name": "r²SCAN+rVV10", "program": "dft", "known_error": "On layered crystals in our tests, it missed measured formation enthalpies by 0.08 eV per atom and volumes by 1.9% on average. Its competing phases and elements may have used any of our builds. Put on one zero, their energies agreed within 0.13 meV per atom in nine of ten, but about one magnetic run in fifty ended in another state."}, "notes": ["A learned potential took the relaxation's first steps, and DFT finished it. No distortion of lower symmetry was looked for, except any that an order of spins or orbitals brings, so the crystal may be unstable against one.", "The values with spin–orbit coupling rest on a further run, with no atom moved. All the others leave it out.", "The hull is built from a list of measured and predicted phases of these elements, in the same method. Most of those were relaxed by a learned potential and then loosely by DFT, which in a few left the potential's cell as it was.", "In our tests the cohesive energies of 22 transition metals missed by 0.4 eV per atom on average, and a compound carries its elements' errors in proportion.", "The states at the Fermi level are averaged over about 0.1 eV.", "A label such as Se1 counts that element's sites, in the structure's order.", "The formation energy is relative to bcc Ta, bcc W and trigonal Se.", "Our list of phases has no other structure of this formula, so none was compared."], "structure": {"cell": {"a": 16.442, "b": 3.444, "c": 7.513, "beta": 111.42}, "sites": [["Ta", "4i", 0.3527, 0, 0.7094], ["W", "2a", 0, 0, 0], ["Se", "4i", 0.1679, 0, 0.0628], ["Se", "4i", 0.1738, 0, 0.5669], ["Se", "4i", 0.4907, 0, 0.2499]], "relaxed_in": "r²SCAN+rVV10", "before_relaxation": {"source": "a calculated one from the Alexandria database", "space_group": "C2/m", "cell": {"a": 17.285, "b": 3.439, "c": 7.937, "beta": 115.15}, "sites": [["Ta", "4i", 0.3521, 0, 0.7069], ["W", "2a", 0, 0, 0], ["Se", "4i", 0.1637, 0, 0.0701], ["Se", "4i", 0.1766, 0, 0.563], ["Se", "4i", 0.4947, 0, 0.2426]]}}, "values": {"formation_energy_eV_per_atom": -0.769, "energy_above_hull_meV_per_atom": 61, "cohesive_energy_eV_per_atom": 5.36, "band_gap_eV": 0.0, "states_at_fermi_level_per_eV_per_atom": 0.28, "unenhanced_sommerfeld_coefficient_mJ_per_K2_per_mol_of_atoms": 0.66, "density_g_per_cm3": 8.55, "volume_Å3_per_atom": 22.0, "magnetic_order": "none", "formation_energy_with_spin_orbit_eV_per_atom": -0.763, "band_gap_with_spin_orbit_eV": 0.0, "states_at_fermi_level_with_spin_orbit_per_eV_per_atom": 0.28, "dimensions_of_bonding": 2, "is_polar": false, "nearest_neighbours_Å": {"Ta–Se": 2.48, "W–Se": 2.59}, "neighbours": {"Ta": "6 Se at 2.48 to 2.74 Å, 2 W at 3.12 Å and 2 Ta at 3.44 Å [TaSe₆ octahedron, uneven bonds, angles 81 to 108°]", "W": "6 Se (4 at 2.59 and 2 at 2.62 Å), 4 Ta at 3.12 Å and 2 W at 3.44 Å [WSe₆ octahedron, angles 78 to 102°]", "Se1": "2 Ta at 2.54 Å and 1 W at 2.62 Å", "Se2": "3 Ta (2 at 2.61 and 1 at 2.74 Å)", "Se3": "1 Ta at 2.48 Å and 2 W at 2.59 Å"}, "lowest_mixture_of_other_formulas": [{"formula": "TaWSe4", "space_group": "Pm", "share_of_atoms": 0.667, "formation_energy_eV_per_atom": -0.776, "structure_is_from": "our own calculations"}, {"formula": "TaSe2", "space_group": "P6_3/mmc", "share_of_atoms": 0.333, "formation_energy_eV_per_atom": -0.938, "structure_is_from": "the Materials Project"}], "energy_above_that_mixture_meV_per_atom": 61}, "notes_on_the_results": {"notes": ["Through its 6 Se, Ta shares edges with 4 Ta and 2 W. Through its 6 Se, W shares edges with 4 Ta and 2 W.", "The strongest bonds, judged by their lengths, form layers, and the shortest contact between those is Se–Se at 3.61 Å.", "No lower state came from starting with parallel or opposed spins.", "It has no gap, as the valence and conduction bands overlap, by at least 0.56 eV.", "With spin–orbit coupling it has no gap, as the valence and conduction bands overlap by at least 0.43 eV. Without it there is none, as they overlap by at least 0.56 eV. The two overlaps come from different k-points, so a change in them needn't all be the coupling's."]}, "run_times": {"relaxation_and_ground_state": ["The learned potential PET-MAD, first guess at the structure, which DFT may not use (9 atoms): 12 s on 4 vCPUs (AMD EPYC).", "r²SCAN+rVV10 single point, 3 runs (9 atoms): from 13 s (192 k-points, light settings) to 19 s (60 k-points, spin-polarised) on 4 vCPUs (AMD EPYC), summing to 46 s.", "r²SCAN+rVV10 single point, 7 runs (spin-polarised, light settings): from 7 s (9 atoms, 160 k-points) to 25 s (18 atoms, 96 k-points) on 16 vCPUs (AMD EPYC), summing to 1.8 min.", "r²SCAN+rVV10 relaxation, 2 runs (9 atoms): 21 s (192 k-points, 8 steps) and 22 s (450 k-points, 5 steps) on 16 vCPUs (AMD EPYC).", "r²SCAN+rVV10 single point with band energies, 3 runs (9 atoms, 240 k-points): from 8 s (bands at 24 k-points) to 16 s (bands at 386 k-points) on 16 vCPUs (AMD EPYC), summing to 32 s.", "r²SCAN+rVV10 single point with density of states (9 atoms, 96 k-points, 768-point k-mesh for the density of states): 8 s on 16 vCPUs (AMD EPYC).", "r²SCAN+rVV10+SOC single point with density of states (9 atoms, 96 k-points, 768-point k-mesh for the density of states): 39 s on 16 vCPUs (AMD EPYC).", "r²SCAN+rVV10+SOC single point with band energies (9 atoms, 96 k-points, bands at 13 k-points): 14 s on 16 vCPUs (AMD EPYC).", "Together these used 68 vCPU-minutes."]}}